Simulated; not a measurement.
{"material": "rutile TiO₂, as a (001) film at +1% biaxial strain", "wanted": "its permittivity, soft modes and gap, as a capacitor's dielectric", "series": ["rutile TiO₂, as a (hkl) film at +1% biaxial strain: the film's plane changes", "rutile TiO₂, as a (001) film under biaxial strain: the strain changes"], "method": "Plane-wave PAW DFT in VASP 6.6.1 (a patched build, r10), at 0 K and without spin, in a neutral periodic cell, Ti₈O₁₆. It has a cutoff of 600 eV, mostly the GW potentials, a correction for Pulay stress, and 16 k-points, moved a quarter of a step off Γ. The learned potential PET-MAD searched for distortions from 33 shaken starts, and PBEsol relaxed its lowest minimum. Each functional relaxed the atoms and the lattice itself, and went on downhill wherever a vibration at Γ was unstable, alone or with a strain, whose stiffness was taken from the learned potential. So only distortions with this cell's period were tried. The film is a bulk cell with no surfaces, which can stretch and shear out of its plane. Its strain is counted from the stress-free cell's lattice in the same functional, made tetragonal at its own volume, and is positive in tension. Force constants are by central differences: along all 69 directions in PBEsol, and along the soft and polar ones (15 in r²SCAN+rVV10 and 11 in the LDA) in the others, with PBEsol's between the rest. Optical permittivities and Born charges are by perturbation theory, which VASP doesn't have for meta-GGAs. So each permittivity that is labelled r²SCAN+rVV10 has that functional's structure and forces, but PBEsol's optical part and Born charges on that structure. For fields of 1 MV/cm, the atoms are relaxed at fixed strain under the field's forces on their zero-field Born charges, with the symmetry that the field leaves. Gaps are on a finer mesh through Γ. A hybrid's is for the r²SCAN+rVV10 structure, as PBEsol's gap there plus the hybrid's change from it on a coarse mesh. The dielectric-dependent hybrid is PBE0 with its share of exact exchange set to 1 over PBEsol's mean optical permittivity there.", "definitions": "Permittivities are relative and at fixed strain, for one domain with classical ions at 0 K, and have no part from moving walls, hopping defects or carriers. a, b and c are the conventional axes of the ideal rutile structure, as this cell deforms them. Where it shears them, values along a, b and c are along the three perpendicular directions that lie nearest to them. A mean is a third of the trace. A numerical range is for every force constant being 0.1 eV/Å² stiffer or softer, and a permittivity is given as over a value where a direction that carries a dipole is too flat to resolve. The permittivity between two fields is the change in electric displacement over the change in field, each applied to the relaxed cell. An axis's soft mode is the lowest transverse vibration that gives at least a tenth of the ions' permittivity along it, or else the one that gives most. Where several give about a tenth, a slight change in the forces can change which that is. Even with no strain, a film's plane can split equal vibrations, and so their share. A negative frequency is an imaginary one. A polar distortion is one that allows a polarisation which the ions on their ideal sites wouldn't, and may be only a dopant's off-centring. Shifts are from the nearest ideal sites, less the anions' mean shift. Their polarisation has no part from the electrons, and includes that of the atoms that move around a dopant or vacancy, which isn't ferroelectricity. Space groups hold within 0.012 Å, and coordinations are Hoppe's effective ones. A cell's framework is the bonds of the cations on Ti's sites, up to 1.3 times each one's mean length. The cell counts as its phase while it keeps most of the ideal framework's bonds, gains few others, and keeps roughly its shape, so it may be tilted, distorted, or rebuilt around a dopant.", "known_errors": ["Against measurements, where the first method is judged by marks that were set beforehand. In these checks alone, a cell with any polar distortion counts as having a 1/ε of 0, since none of the measured crystals is ferroelectric.", "1/ε of rutile, anatase, SnO₂ and GeO₂ at room temperature, in r²SCAN+rVV10, PBEsol and the LDA: 7 values are off by a mean 27%, 31% and 21%, or with signs −23%, −31% and −19% (mark 20%). That misses.", "1/ε of rutile, titanates and BaZrO₃ under 50 K, in r²SCAN+rVV10, PBEsol and the LDA: 6 values are off by a mean 32%, 49% and 31%, or with signs −27%, −49% and −2.7% (mark 20%). That misses.", "1/ε between undoped oxides or their axes, in r²SCAN+rVV10, PBEsol and the LDA: 20 changes are off by 23%, 24% and 26% of their mean size (mark 50%); the sign is right in 20, 20 and 20 of 20 (mark 80%). That passes. Scored again afterwards, with each polar cell's own permittivity: 20 changes are off by 24%, 26% and 26% of their mean size; the sign is right in 20, 19 and 20 of 20.", "Anatase's soft mode under strain, with no measurement on strained rutile, in r²SCAN+rVV10, PBEsol and the LDA: 3 changes are off by 113%, 121% and 62% of their mean size (mark 50%); the sign is right in 3, 3 and 3 of 3 (mark 100%). That misses.", "SrTiO₃'s permittivity between ±1 MV/cm at room temperature, from a fit that is probably extrapolated, and which of two directions in rutile a field lowers more, in r²SCAN+rVV10, PBEsol and the LDA: 1 value is off by 39%, 54% and 17%, or with signs 39%, 54% and 17% (mark 30%); the sign is right in 1, 1 and 1 of 1 (mark 100%). That misses.", "Undoped oxides' soft modes at room temperature, in r²SCAN+rVV10, PBEsol and the LDA: 11 values are off by a mean 17%, 27% and 15%, or with signs −14%, −27% and −9% (mark 15%). That misses.", "Lattice constants from rutile to RuO₂, IrO₂ and SnO₂, in r²SCAN+rVV10, PBEsol and the LDA: 6 changes are off by 10%, 17% and 16% of their mean size (mark 20%); the sign is right in 6, 6 and 6 of 6 (mark 100%). That passes.", "Undoped oxides' lattice constants at room temperature, in r²SCAN+rVV10, PBEsol and the LDA: 12 values are off by a mean 0.2%, 0.3% and 1.2%, or with signs −0.2%, −0.3% and −1.2% (mark 0.5%). That passes.", "Undoped oxides' optical permittivity, which for the first method is PBEsol's on its structure, in r²SCAN+rVV10, PBEsol and the LDA: 7 values are off by a mean 15%, 16% and 15%, or with signs 15%, 16% and 15% (mark 10%). That misses.", "Undoped oxides' gaps, mostly optical ones, in HSE06, the dielectric-dependent hybrid, r²SCAN+rVV10, PBEsol and the LDA: 18 values are off by a mean 8%, 6%, 29%, 42% and 40%, or with signs −2.6%, 3.0%, −29%, −42% and −40% (mark 10%); 11 changes are off by 38%, 20%, 38%, 48% and 43% of their mean size (mark 50%); the sign is right in 10, 11, 10, 9 and 10 of 11 (mark 80%). That passes.", "Undoped rutile TiO₂ is much too soft here. Its permittivity in r²SCAN+rVV10 is about 270 along a and 440 along c, against a measured 90 and 167 at room temperature, and 115 and 251 at 4 K (Samara and Peercy). So it probably turns polar too readily with strain or dopants. In PBEsol even the stress-free crystal distorts, by its vibration at (½, ½, ¼), which the real one doesn't.", "A ferroelectric cell's permittivity is that of one frozen domain. So a dopant or strain that makes it more polar can lower it here, and yet raise it at room temperature, by bringing the Curie point nearer. No such permittivity has a check against measurements.", "A finer k-mesh moved a soft mode's force constant by up to 0.1 eV/Å² in rutile, anatase and SrTiO₃, which is about 3% of a permittivity of 100, and 30% of one of 1,000. Equivalent axes can differ by as much. Four cases were repeated whole on finer meshes, which moved their gaps by under 1%.", "In the first 63 repeats in Quantum ESPRESSO, with other potentials, PBEsol's 1/ε differed by a median 3%. Soft crystals differed more: KTaO₃'s permittivity was about 330 here and 2,500 there, and BaO's 109 and 75.", "The learned potential slightly favours polar forms. Of the first 135 cells that were searched again from another seed, two ended lower, by 1 and 4 meV per formula unit. "], "doubts": ["Some of these results are doubtful; see the notes after them."], "static_permittivity_normal_to_the_film": {"r²SCAN+rVV10": 407, "PBEsol": 520, "LDA": 520}, "static_permittivity_along_a_b_c": {"r²SCAN+rVV10": [228, 228, 407], "PBEsol": [185, 185, 520], "LDA": [289, 289, 520]}, "mean_static_permittivity": {"r²SCAN+rVV10": 288, "PBEsol": 298, "LDA": 365}, "principal_static_permittivities": {"r²SCAN+rVV10": [227, 228, 407], "PBEsol": [181, 189, 520], "LDA": [289, 289, 520]}, "optical_permittivity_along_a_b_c": {"PBEsol on the r²SCAN+rVV10 structure": [7.17, 7.17, 8.81], "PBEsol": [7.01, 7.01, 8.7], "LDA": [7.33, 7.33, 8.94]}, "normal to the film": {"static_permittivity's_numerical_range": {"r²SCAN+rVV10": [377, 443], "PBEsol": [470, 590], "LDA": [473, 570]}, "permittivity_between_fields_of_±1_MV_per_cm": {"r²SCAN+rVV10": 363, "PBEsol": 477, "LDA": 328}, "polarisation_gained_in_each_field_uC_per_cm2": {"r²SCAN+rVV10": [32.05, 32.05], "PBEsol": [42.13, 42.13], "LDA": [28.95, 28.95]}, "energy_stored_in_each_field_J_per_cm3": {"r²SCAN+rVV10": [13.28, 13.28], "PBEsol": [14.5, 14.5], "LDA": [11.74, 11.74]}}, "soft_mode_along_a_b_c_per_cm": {"r²SCAN+rVV10": [95, 95, 108], "PBEsol": [98, 98, 93], "LDA": [104, 104, 99]}, "its_share_of_the_ions'_permittivity": {"r²SCAN+rVV10": [0.12, 0.12, 0.99], "PBEsol": [0.17, 0.17, 0.98], "LDA": [0.99, 0.99, 1.0]}, "the_cell's_lowest_and_highest_optical_vibration_per_cm": {"PBEsol": [-7, 782]}, "gap_eV": {"r²SCAN+rVV10": 2.24, "PBEsol": 1.91, "LDA": 1.85, "HSE06": 3.42, "dielectric-dependent hybrid": 3.06}, "dielectric-dependent_hybrid's_share_of_exact_exchange": 0.13, "space_group": {"r²SCAN+rVV10": "I2_12_12_1", "PBEsol": "I2_12_12_1", "LDA": "P4_2/mnm"}, "a_b_c_A": {"r²SCAN+rVV10": [4.63, 4.63, 2.934], "PBEsol": [4.639, 4.639, 2.924], "LDA": [4.597, 4.597, 2.901]}, "angles_deg": {"r²SCAN+rVV10": [90.0, 90.0, 90.0], "PBEsol": [90.0, 90.0, 90.0], "LDA": [90.0, 90.0, 90.0]}, "volume_per_formula_unit_A3": {"r²SCAN+rVV10": 31.45, "PBEsol": 31.46, "LDA": 30.65}, "mean_polar_shift_of_Ti_along_a_b_c_A": {"r²SCAN+rVV10": [0.0, 0.0, 0.0], "PBEsol": [0.0, 0.0, 0.0], "LDA": [0.0, 0.0, 0.0]}, "saddles_that_it_left": {"PBEsol": ["P4_2nm, with a vibration of 44i per cm, for a gain of 0.49 meV per formula unit", "Imma, with a vibration of 61i per cm, for a gain of 0.71 meV per formula unit"]}, "as_a_film": {"normal_along_a_b_c": [0.0, 0.0, 1.0], "mean_stress_in_the_plane_GPa": {"r²SCAN+rVV10": 3.5, "PBEsol": 3.1, "LDA": 3.8}, "energy_over_the_stress-free_cell_meV_per_formula_unit": {"r²SCAN+rVV10": 7.5, "PBEsol": 6.3, "LDA": 7.6}}, "what_explains_them_in_r²SCAN+rVV10": {"by_element": {"Ti": {"mean_bond_A": 1.957, "shortest_bond_A": 1.907, "coordination": 5.9, "largest_shift_A": 0.07, "mean_PBEsol_born_charge_along_a_b_c_e": [6.07, 6.07, 7.65]}, "O": {"largest_shift_A": 0.0, "mean_PBEsol_born_charge_along_a_b_c_e": [-3.04, -3.04, -3.82]}}, "framework's_bonds": {"ideal": 48, "lost": 0, "new": 0}, "valence_edge": {"over_the_mean_potential_at_the_oxygen_cores_eV": 122.74, "elements'_shares": {"O": 0.96}}, "conduction_edge": {"over_the_mean_potential_at_the_oxygen_cores_eV": 124.97, "elements'_shares": {"Ti": 0.96}}}, "changes": {"from": "rutile TiO₂, as a (001) film at 0% biaxial strain", "1000 over the static permittivity normal to the film": {"r²SCAN+rVV10": 0.2, "PBEsol": 0.8, "LDA": -1.1, "methods_agree_on_the_sign": "no"}, "1000 over the mean static permittivity": {"r²SCAN+rVV10": 0.4, "PBEsol": 1.4, "LDA": -1.4, "methods_agree_on_the_sign": "no"}, "the permittivity between fields of ±1 MV/cm normal to the film": {"r²SCAN+rVV10": 59.0, "PBEsol": 62.0, "LDA": 56.0, "methods_agree_on_the_sign": "yes"}, "the gap, in eV": {"r²SCAN+rVV10": 0.03, "PBEsol": 0.04, "LDA": 0.01, "HSE06": 0.02, "dielectric-dependent hybrid": 0.06, "methods_agree_on_the_sign": "too close to tell"}}, "r²SCAN+rVV10_structure": {"cell_A": [[4.63, 4.63, 0.0], [4.63, -4.63, 0.0], [-4.63, 0.0, -5.868]], "fractional_positions": {"Ti": "0.3750 0.8645 0.7500; 0.1154 0.6250 0.2500; 0.8750 0.3855 0.7500; 0.2575 0.2432 0.4998; 0.6346 0.1250 0.2500; 0.0077 0.0068 0.0002; 0.7423 0.7566 0.4998; 0.4925 0.4934 0.0002", "O": "0.3750 0.1797 0.7500; 0.3750 0.5697 0.7500; 0.0549 0.7501 0.5003; 0.4448 0.7500 0.4999; 0.1252 0.3203 0.2503; 0.1249 0.9297 0.2497; 0.1949 0.5000 0.0001; 0.8750 0.0703 0.7500; 0.8750 0.6803 0.7500; 0.5551 0.2499 0.4999; 0.9455 0.2502 0.5003; 0.6251 0.4300 0.2503; 0.3052 0.0001 0.0001; 0.6951 0.9998 0.9997; 0.6248 0.8200 0.2497; 0.8045 0.4999 0.9997"}}, "notes_on_the_results": {"doubts": ["In r²SCAN+rVV10 and PBEsol a vibration is so flat that the space group, and the directions of any tilts or polarisation, aren't settled."]}, "run_times": ["a search with the learned potential PET-MAD, 2 runs (24 atoms): 56 to 63 s each on 16 vCPUs (AMD EPYC, Intel Xeon).", "PBEsol relaxation in VASP, 8 runs (24 atoms): 354 to 607 s each on 16 vCPUs (AMD EPYC, Intel Xeon).", "PBEsol forces on displaced atoms in VASP, 16 runs (24 atoms): 512 to 1,058 s each on 16 vCPUs (AMD EPYC, Intel Xeon).", "r²SCAN+rVV10 relaxation in VASP, 3 runs (24 atoms): 927 to 1,492 s each on 16 vCPUs (AMD EPYC).", "PBEsol permittivity and Born charges by perturbation theory in VASP, 3 runs (24 atoms): 1,009 to 1,284 s each on 16 vCPUs (AMD EPYC, Intel Xeon).", "r²SCAN+rVV10 forces on displaced atoms in VASP, 7 runs (24 atoms): 699 to 969 s each on 16 vCPUs (AMD EPYC, Intel Xeon).", "r²SCAN+rVV10 relaxation under constant forces in VASP, 3 runs (24 atoms): 1,253 to 1,779 s each on 16 vCPUs (AMD EPYC, Intel Xeon).", "r²SCAN+rVV10 levels on a fine mesh in VASP (24 atoms): 373 s on 16 vCPUs (Intel Xeon).", "PBEsol relaxation under constant forces in VASP (24 atoms): 928 s on 16 vCPUs (AMD EPYC).", "PBEsol levels on a fine mesh in VASP, 3 runs (24 atoms): 216 to 295 s each on 16 vCPUs (AMD EPYC).", "LDA relaxation in VASP, 2 runs (24 atoms): 737 to 877 s each on 16 vCPUs (AMD EPYC).", "LDA forces on displaced atoms in VASP, 2 runs (24 atoms): 286 to 543 s each on 16 vCPUs (AMD EPYC, Intel Xeon).", "LDA permittivity and Born charges by perturbation theory in VASP (24 atoms): 1,093 s on 16 vCPUs (AMD EPYC).", "LDA relaxation under constant forces in VASP (24 atoms): 505 s on 16 vCPUs (AMD EPYC).", "LDA levels on a fine mesh in VASP (24 atoms): 166 s on 16 vCPUs (AMD EPYC).", "HSE06 single point in VASP, 2 runs (24 atoms): 600 to 667 s each on 32 vCPUs (AMD EPYC, Intel Xeon).", "dielectric-dependent hybrid single point in VASP (24 atoms): 551 s on 32 vCPUs (AMD EPYC)."]}